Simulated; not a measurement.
{"formula": "Ni6Zn5Ga", "space_group": "P2/m", "property": "orbital make-up of the electronic states", "method": {"name": "r²SCAN, with Löwdin's projections of the states", "program": "our DFT code", "known_error": "In our tests on 61 crystals, our DFT code and VASP agreed within 0.05 eV on a centre and 1 point on a share nine times in ten, but another choice of orbitals often changes a share by 10 to 60% of itself, and typically moves a centre by 0.1 eV, or by 0.3 for an early metal's d and 0.7 for a metal's p."}, "notes": ["Our DFT code projects the states on free atoms' orbitals, made orthogonal by Löwdin's method, and our own script averages over energy, so counts and shares are approximate.", "A shell's centre is the mean energy of the middle 80% of its filled states, over all its element's atoms, and its marks are the means around their 10% and 90% points. Its count includes its share of the bonds, so a formally empty shell has one too.", "In our tests against measurement (in arXiv:1505.05245 and arXiv:2007.11150), r²SCAN put the d states of Zn and Cd 1.6 to 3.2 eV too high.", "Energies are from the Fermi level, and states are counted down to −12 eV, or −17 for Zn 3d, Ga 4s and Ga 4p. A shell may have gaps between its marks, so its centre is a mean and needn't be a level. Weight in a distant band can pull a mark far out, and the centre too.", "Densities of states are of both spins, and are converged to about 5%, except beside narrow peaks and in dips. Those at the Fermi level are averaged over about 0.1 eV, so beside a steep edge they take in its tail.", "The rest of the states lies in shells that aren't named, such as most elements' outer s, or in no orbital, as between the atoms. Most metals' empty p shells aren't projected on, so their neighbours' counts and shares take in part of that weight."], "structure": {"cell": {"a": 4.201, "b": 5.357, "c": 6.262, "beta": 98.4}, "sites": [["Ni", "2i", 0, 0.2527, 0], ["Ni", "4o", 0.3379, 0.2505, 0.6695], ["Zn", "1d", 0.5, 0, 0], ["Zn", "2m", 0.1636, 0, 0.3342], ["Zn", "2n", 0.1647, 0.5, 0.3381], ["Ga", "1e", 0.5, 0.5, 0]], "relaxed_in": "r²SCAN", "starting_structure": "a calculated one from the Alexandria database"}, "values": {"filled_shells": {"Ni 3d": {"electrons_per_atom": 9.0, "centre_eV": -1.9, "lower_mark_eV": -3.5, "upper_mark_eV": -1.0}, "Zn 3d": {"electrons_per_atom": 10.0, "centre_eV": -7.53, "lower_mark_eV": -8.0, "upper_mark_eV": -6.9}, "Ga 4s": {"electrons_per_atom": 1.4, "centre_eV": -7.73, "lower_mark_eV": -10.3, "upper_mark_eV": -3.4}, "Ga 4p": {"electrons_per_atom": 3.0, "centre_eV": -4.44, "lower_mark_eV": -8.1, "upper_mark_eV": -1.3}}, "states_at_the_fermi_level_per_eV_per_atom": 0.29, "mean_states_per_eV_per_atom_in_ranges_from_the_fermi_level": {"−1.5 to 0 eV": 1.32, "−0.3 to 0 eV": 0.29, "0 to 0.3 eV": 0.35, "0 to 1.5 eV": 0.34}, "shares_at_the_fermi_level_percent": {"Ni 3d": 57, "Ga 4p": 9, "Zn 3d": 1, "Ga 4s": 1, "the rest": 32}, "states_at_the_fermi_level_per_eV_per_atom_of_its_element": {"Ni 3d": 0.33, "Zn 3d": 0.01, "Ga 4s": 0.043, "Ga 4p": 0.32}}, "ground_state": {"method": "r²SCAN", "program": "our DFT code", "energy_above_hull_meV_per_atom": 0, "magnetic_order": "none"}, "notes_on_the_results": {"notes": ["Within 1.5 eV of the Fermi level the density of states, per eV and atom and averaged over about 0.1 eV, is highest (3.50) at −1.30 eV. It stays above half of that from −1.63 to −1.02 eV, which reaches beyond those 1.5 eV. Within 1.5 eV of the Fermi level it is lowest (0.25) at the upper end of that range."]}, "run_times": {"this_property": ["Our DFT code, r²SCAN single point with density of states (12 atoms, 378 k-points, 2,112-point k-mesh for the density of states): 56 s on 16 vCPUs (AMD EPYC)."]}}